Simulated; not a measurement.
{"material": "amorphous Si₀.₈Ga₀.₂O₁.₉ on monolayer WS₂", "family": "amorphous insulators on monolayer channels", "design": {"channel": "WS2", "host": "Si", "guest": "Ga", "share": 0.2, "nitrogen": 0}, "what": "one periodic stack of amorphous Si₀.₈Ga₀.₂O₁.₉ and monolayer WS₂, with two interfaces", "formula": "Ga8W12H8O80S24Si32", "method": "A stack is periodic, with one perfect trigonal prismatic sheet of 12 formula units between the two faces of a film of the insulator. The film was melted and quenched alone by the learned potential PET-MAD, with every mass set to 25 u, and four hydrogens on each face, which extra anions balance (two H₂O in an oxide). Restraints kept it within 21 Å, the anions apart, and each hydrogen on an anion near its face. That potential, with D3's dispersion, laid the sheet on the film and set the stack's height. Then r²SCAN+rVV10 relaxed its atoms for up to about eight steps at Γ, and r²SCAN at one other k-point lined up the sheet and the film's middle by the potentials at their atoms. The insulator's edges are medians over 6 cells of the glass alone, which PET-MAD quenched and r²SCAN relaxed. They are from PBE0 with 1/ε∞ of exact exchange, in one snapshot of PET-MAD's zero-point and 300 K vibrations. The sheet is cut from the 2H crystal, as r²SCAN+rVV10 relaxes that. Its edges are the free sheet's in HSE06, each moved as spin–orbit coupling moves r²SCAN's. The code is our DFT code, but for the crystal, the spin–orbit shifts and the glass's ε∞, which are VASP's.", "check_against_measurements": {"summary": "This method failed its check, against 20 barriers for holes by photoemission on MoS₂ and WS₂ of one or more layers. A change of insulator was 1.31 eV off (root mean square), where 0.5 was allowed and predicting no change gives 1.28. The values were 1.0 eV off, and the worst, one each of TiO₂ and ZnO, 2.5 eV. Three changes of channel on silica were 0.95 eV off, against 0.57. Six conduction edges by internal photoemission were from 0.4 eV too low to 1.4 eV too high. These figures are from before hydrogen was tethered to the anions in the melt. The channel's gap, which the barrier for electrons subtracts, is unchecked, as are the density, the permittivity and the bonds.", "properties": {}}, "caveats": ["The barriers rest on the dipoles of the film's faces, which the potential and the assumed amount of hydrogen set, and the standard errors leave that out. The potential feels no long-range field, and nothing keeps a film unpolarised. So a stack's barriers are for the film's middle, between faces whose own can differ by 2 eV. An insulator that is grown on a sheet may meet it quite differently, and its screening of the sheet's gap isn't included.", "A stack has a gap if r²SCAN gives it over 0.3 eV at its one k-point. The others are averaged in, and the mean is unsound if they are the majority.", "By our own rule, a cell is partly crystallised if its cations' strongest Bragg peak is over half a perfect crystal's. Glassy ones have 0.15 to 0.4 of it, and some lie between.", "The hybrid's gaps of these glasses can miss those of real films by about 2 eV either way. Silica's is 9.9 eV against a measured 8.9 (Afanas'ev and Stesmans, 2000).", "The quick quench leaves defects in some films, such as molecules of water, or silicon with under four anions."], "against_photoemission": "This very pair wasn't compared. In the check's SiO₂ on monolayer WS₂, the barrier for holes is 0.97 eV above one group's measured value. In the check's SiO₂ on multilayer WS₂, the insulator's conduction edge over the channel's valence edge is 0.59 eV above one group's measured value, and the barrier for holes is 0.85 eV above one group's measured value. This design may miss by another amount.", "this_stack": {"electron_barrier_ev": 2.145, "hole_barrier_ev": 3.986, "r2scan_gap_at_one_k_point_ev": 2.494}, "mean_of_all_stacks": {"electron_barrier_ev": 1.771, "hole_barrier_ev": 4.358, "percent_with_a_gap": 93.75}, "partly_crystallised": false, "strongest_bragg_peak_of_the_cations": 0.224, "closest_pair_across_without_hydrogen": {"atoms": "S–O", "angstrom": 2.96}, "hydrogens_on_no_anion": 0, "oxygens_with_two_or_more_hydrogens": 1, "silicons_with_under_four_anions": 0, "quench_ps": 14.1, "structure_from_learned_potential": {"lattice_angstrom": [[10.97, 0.0, 0.0], [-5.485, 9.5, 0.0], [0.0, 0.0, 28.363]], "sites_fractional": [["W", 0.1861, 0.6537, 0.0526], ["S", 0.8528, 0.3208, 0.9975], ["S", 0.8548, 0.3225, 0.1076], ["W", 0.3532, 0.9876, 0.053], ["S", 0.0204, 0.6546, 0.9973], ["S", 0.0201, 0.655, 0.1073], ["W", 0.1867, 0.1547, 0.0519], ["S", 0.8535, 0.821, 0.9971], ["S", 0.8536, 0.8211, 0.1073], ["W", 0.3537, 0.4875, 0.0518], ["S", 0.0198, 0.1545, 0.9969], ["S", 0.0205, 0.1549, 0.1072], ["W", 0.5207, 0.8206, 0.0525], ["S", 0.1865, 0.488, 0.997], ["S", 0.1871, 0.4871, 0.1067], ["W", 0.5201, 0.321, 0.0525], ["S", 0.1874, 0.9872, 0.9972], ["S", 0.1858, 0.9882, 0.1071], ["W", 0.6866, 0.6543, 0.0523], ["S", 0.3544, 0.3208, 0.9969], ["S", 0.3529, 0.3211, 0.1071], ["W", 0.8539, 0.9878, 0.0523], ["S", 0.5205, 0.655, 0.997], ["S", 0.5196, 0.654, 0.1072], ["W", 0.687, 0.1548, 0.053], ["S", 0.3535, 0.8206, 0.9982], ["S", 0.3537, 0.8202, 0.1073], ["W", 0.8532, 0.4879, 0.0524], ["S", 0.52, 0.1533, 0.9984], ["S", 0.5195, 0.1547, 0.108], ["W", 0.0199, 0.821, 0.0523], ["S", 0.6863, 0.4872, 0.9973], ["S", 0.6867, 0.4883, 0.1076], ["W", 0.0199, 0.3208, 0.0521], ["S", 0.6872, 0.9886, 0.9979], ["S", 0.6869, 0.9874, 0.1076], ["O", 0.4129, 0.1826, 0.6696], ["O", 0.981, 0.0515, 0.6022], ["O", 0.5492, 0.9313, 0.321], ["Si", 0.761, 0.6264, 0.5145], ["O", 0.2274, 0.6342, 0.7626], ["Si", 0.3646, 0.7909, 0.77], ["O", 0.47, 0.7964, 0.8111], ["Ga", 0.4121, 0.7151, 0.3013], ["Si", 0.6261, 0.6069, 0.301], ["O", 0.5097, 0.3937, 0.8445], ["O", 0.3708, 0.3209, 0.5021], ["Si", 0.3974, 0.6239, 0.5286], ["O", 0.1861, 0.1577, 0.4371], ["O", 0.9085, 0.0975, 0.6891], ["O", 0.5301, 0.6623, 0.2756], ["Si", 0.2981, 0.1879, 0.7033], ["Si", 0.3255, 0.0462, 0.7874], ["Ga", 0.9932, 0.9329, 0.5589], ["Si", 0.5775, 0.6219, 0.4409], ["Ga", 0.452, 0.7348, 0.6725], ["O", 0.3006, 0.897, 0.5526], ["O", 0.1158, 0.2864, 0.4998], ["Si", 0.1366, 0.6345, 0.6359], ["Si", 0.1753, 0.7131, 0.2336], ["O", 0.019, 0.0783, 0.7909], ["Si", 0.9012, 0.6181, 0.2949], ["O", 0.7587, 0.2027, 0.342], ["O", 0.6424, 0.7799, 0.4202], ["Ga", 0.9224, 0.5366, 0.4497], ["O", 0.0094, 0.9213, 0.6772], ["O", 0.1648, 0.0664, 0.5244], ["O", 0.2513, 0.0626, 0.7415], ["O", 0.8609, 0.5522, 0.5123], ["O", 0.7871, 0.9835, 0.3593], ["O", 0.4801, 0.4923, 0.407], ["O", 0.612, 0.5997, 0.7247], ["O", 0.8544, 0.4596, 0.3116], ["O", 0.3503, 0.0505, 0.4519], ["O", 0.7591, 0.6117, 0.2729], ["O", 0.2413, 0.5685, 0.509], ["O", 0.41, 0.2875, 0.5879], ["O", 0.7397, 0.8775, 0.8362], ["Si", 0.653, 0.6214, 0.6678], ["O", 0.5548, 0.8785, 0.8958], ["Si", 0.0117, 0.0637, 0.6579], ["O", 0.8136, 0.6719, 0.6564], ["O", 0.2989, 0.618, 0.3497], ["O", 0.4473, 0.8398, 0.7202], ["O", 0.0316, 0.7134, 0.4288], ["Si", 0.2045, 0.2063, 0.4915], ["O", 0.0998, 0.3582, 0.7485], ["O", 0.1748, 0.9557, 0.3803], ["O", 0.3209, 0.751, 0.6265], ["O", 0.391, 0.5096, 0.5662], ["O", 0.9713, 0.7266, 0.3385], ["O", 0.49, 0.1632, 0.7996], ["O", 0.0763, 0.718, 0.6661], ["O", 0.6352, 0.2773, 0.6177], ["Ga", 0.9172, 0.4391, 0.5487], ["O", 0.148, 0.5684, 0.2072], ["Si", 0.4497, 0.4974, 0.7386], ["Si", 0.4109, 0.8692, 0.5799], ["O", 0.5949, 0.7218, 0.6477], ["O", 0.1353, 0.5252, 0.6745], ["Si", 0.0242, 0.8116, 0.3879], ["O", 0.9694, 0.1018, 0.8736], ["O", 0.3882, 0.2234, 0.3773], ["O", 0.5618, 0.46, 0.6506], ["Si", 0.7669, 0.8392, 0.3813], ["O", 0.3349, 0.9218, 0.8951], ["Si", 0.4131, 0.3785, 0.3642], ["Si", 0.9805, 0.784, 0.6476], ["O", 0.7951, 0.255, 0.5592], ["Si", 0.2773, 0.0943, 0.4115], ["O", 0.0227, 0.6682, 0.2556], ["Si", 0.4216, 0.4779, 0.8439], ["Si", 0.8723, 0.0378, 0.826], ["O", 0.3136, 0.7744, 0.2667], ["O", 0.2639, 0.3649, 0.8609], ["Si", 0.7244, 0.0508, 0.3233], ["Si", 0.5731, 0.7942, 0.8511], ["O", 0.3019, 0.8906, 0.788], ["Si", 0.1934, 0.4598, 0.3671], ["O", 0.7765, 0.0586, 0.2693], ["Si", 0.4539, 0.41, 0.5493], ["O", 0.4632, 0.7777, 0.5507], ["O", 0.3829, 0.3313, 0.734], ["O", 0.4968, 0.1937, 0.8969], ["O", 0.4911, 0.6233, 0.4858], ["O", 0.5236, 0.4469, 0.3206], ["O", 0.5309, 0.1705, 0.532], ["Si", 0.1336, 0.4326, 0.4786], ["Ga", 0.3488, 0.0495, 0.5152], ["O", 0.7069, 0.6016, 0.4594], ["O", 0.9135, 0.8644, 0.4021], ["Ga", 0.9558, 0.176, 0.7464], ["O", 0.2605, 0.3625, 0.3517], ["Si", 0.8737, 0.3688, 0.3529], ["Si", 0.4576, 0.229, 0.8467], ["O", 0.418, 0.5269, 0.7906], ["O", 0.0327, 0.3915, 0.3474], ["O", 0.84, 0.4093, 0.4035], ["O", 0.173, 0.187, 0.6741], ["O", 0.2047, 0.8406, 0.1967], ["O", 0.9873, 0.433, 0.487], ["O", 0.3537, 0.5454, 0.7058], ["Si", 0.1899, 0.5078, 0.7253], ["Si", 0.631, 0.1757, 0.5744], ["O", 0.6238, 0.5134, 0.5454], ["Si", 0.5095, 0.3031, 0.6321], ["O", 0.0252, 0.8147, 0.5937], ["O", 0.1782, 0.4562, 0.4244], ["O", 0.8378, 0.79, 0.5275], ["O", 0.5537, 0.0111, 0.5964], ["O", 0.5134, 0.6309, 0.8694], ["O", 0.2776, 0.1188, 0.8346], ["O", 0.8205, 0.1241, 0.7932], ["O", 0.0549, 0.5535, 0.5896], ["Ga", 0.1407, 0.1845, 0.8427], ["O", 0.7068, 0.7139, 0.3438], ["H", 0.2279, 0.5716, 0.1921], ["H", 0.8651, 0.1394, 0.2612], ["H", 0.3017, 0.9129, 0.195], ["H", 0.4915, 0.9684, 0.3092], ["H", 0.4033, 0.8895, 0.8972], ["H", 0.2658, 0.8715, 0.9191], ["H", 0.6208, 0.9103, 0.9218], ["H", 0.4422, 0.0907, 0.903]]}, "structure_after_r2scan": {"lattice_angstrom": [[10.97, 0.0, 0.0], [-5.485, 9.5, 0.0], [0.0, 0.0, 28.363]], "sites_fractional": [["W", 0.2031, 0.6414, 0.0531], ["S", 0.8697, 0.3079, 0.9974], ["S", 0.8709, 0.3091, 0.1083], ["W", 0.3702, 0.9749, 0.0532], ["S", 0.0372, 0.6419, 0.9974], ["S", 0.0359, 0.6414, 0.1081], ["W", 0.2038, 0.1427, 0.0522], ["S", 0.8705, 0.8083, 0.9973], ["S", 0.8704, 0.8082, 0.1082], ["W", 0.3709, 0.4753, 0.0523], ["S", 0.0368, 0.142, 0.9971], ["S", 0.0376, 0.142, 0.1079], ["W", 0.5373, 0.8079, 0.053], ["S", 0.2034, 0.4753, 0.9973], ["S", 0.2043, 0.4744, 0.1077], ["W", 0.5369, 0.3082, 0.0526], ["S", 0.2039, 0.975, 0.9975], ["S", 0.2031, 0.9768, 0.1076], ["W", 0.7038, 0.6417, 0.0527], ["S", 0.3711, 0.309, 0.9969], ["S", 0.3703, 0.3086, 0.1077], ["W", 0.8713, 0.9751, 0.0528], ["S", 0.5377, 0.6423, 0.9972], ["S", 0.5371, 0.6411, 0.1081], ["W", 0.704, 0.142, 0.0532], ["S", 0.37, 0.8077, 0.9981], ["S", 0.3709, 0.8077, 0.1083], ["W", 0.8702, 0.4749, 0.0526], ["S", 0.5372, 0.1406, 0.9981], ["S", 0.5369, 0.142, 0.1085], ["W", 0.0368, 0.8083, 0.0528], ["S", 0.7034, 0.4748, 0.9972], ["S", 0.7035, 0.4749, 0.108], ["W", 0.0366, 0.3081, 0.0526], ["S", 0.7044, 0.9755, 0.998], ["S", 0.7043, 0.9748, 0.1082], ["O", 0.4101, 0.1886, 0.6696], ["O", 0.9786, 0.0571, 0.6009], ["O", 0.5454, 0.9373, 0.323], ["Si", 0.7562, 0.6294, 0.514], ["O", 0.2207, 0.6372, 0.7626], ["Si", 0.3572, 0.7946, 0.7701], ["O", 0.4612, 0.8011, 0.8117], ["Ga", 0.4125, 0.7239, 0.3034], ["Si", 0.6258, 0.6117, 0.3029], ["O", 0.5017, 0.397, 0.8424], ["O", 0.3671, 0.3257, 0.5015], ["Si", 0.3936, 0.6284, 0.5284], ["O", 0.1814, 0.1622, 0.4368], ["O", 0.9057, 0.1057, 0.6872], ["O", 0.5362, 0.6766, 0.2792], ["Si", 0.2938, 0.1933, 0.7027], ["Si", 0.3178, 0.0496, 0.7869], ["Ga", 0.989, 0.9372, 0.5579], ["Si", 0.5746, 0.6286, 0.4405], ["Ga", 0.4437, 0.7383, 0.6724], ["O", 0.2939, 0.8999, 0.5524], ["O", 0.1117, 0.2898, 0.5004], ["Si", 0.129, 0.6387, 0.636], ["Si", 0.171, 0.7074, 0.2343], ["O", 0.0109, 0.0807, 0.7894], ["Si", 0.8991, 0.6212, 0.2955], ["O", 0.7618, 0.2058, 0.3433], ["O", 0.6421, 0.7886, 0.4207], ["Ga", 0.9212, 0.5416, 0.4498], ["O", 0.0032, 0.9271, 0.6766], ["O", 0.1616, 0.0707, 0.5241], ["O", 0.2454, 0.0676, 0.7407], ["O", 0.8562, 0.5553, 0.5121], ["O", 0.7858, 0.98, 0.3551], ["O", 0.4742, 0.4989, 0.4069], ["O", 0.6058, 0.6043, 0.7237], ["O", 0.848, 0.4612, 0.3119], ["O", 0.3467, 0.0568, 0.4522], ["O", 0.7583, 0.6187, 0.274], ["O", 0.2374, 0.5723, 0.509], ["O", 0.4046, 0.2909, 0.5874], ["O", 0.7318, 0.8786, 0.8333], ["Si", 0.6466, 0.6266, 0.667], ["O", 0.5552, 0.8847, 0.8953], ["Si", 0.0084, 0.0704, 0.6567], ["O", 0.8072, 0.6782, 0.6549], ["O", 0.3027, 0.6248, 0.3524], ["O", 0.4407, 0.8426, 0.7204], ["O", 0.0308, 0.7192, 0.4298], ["Si", 0.2008, 0.2107, 0.4912], ["O", 0.0949, 0.3611, 0.7481], ["O", 0.1738, 0.9602, 0.3803], ["O", 0.3131, 0.7544, 0.6265], ["O", 0.3874, 0.514, 0.566], ["O", 0.971, 0.7294, 0.3392], ["O", 0.4821, 0.166, 0.7993], ["O", 0.0692, 0.7228, 0.6661], ["O", 0.6308, 0.2826, 0.6171], ["Ga", 0.9113, 0.4417, 0.5484], ["O", 0.1397, 0.5579, 0.2112], ["Si", 0.4435, 0.5026, 0.7378], ["Si", 0.404, 0.8726, 0.5799], ["O", 0.5867, 0.7261, 0.6474], ["O", 0.1276, 0.5298, 0.6747], ["Si", 0.0233, 0.816, 0.3883], ["O", 0.9594, 0.104, 0.8719], ["O", 0.3857, 0.2293, 0.3778], ["O", 0.5569, 0.4653, 0.6495], ["Si", 0.7662, 0.8417, 0.3816], ["O", 0.3334, 0.9255, 0.8959], ["Si", 0.4093, 0.3839, 0.3642], ["Si", 0.9748, 0.7897, 0.6471], ["O", 0.7895, 0.2575, 0.5589], ["Si", 0.2739, 0.0996, 0.4115], ["O", 0.0199, 0.67, 0.2561], ["Si", 0.4141, 0.4816, 0.8427], ["Si", 0.8638, 0.0396, 0.8241], ["O", 0.3077, 0.7726, 0.2682], ["O", 0.2557, 0.367, 0.8586], ["Si", 0.7216, 0.0541, 0.3228], ["Si", 0.5669, 0.7975, 0.8505], ["O", 0.293, 0.8936, 0.7873], ["Si", 0.1923, 0.4659, 0.3676], ["O", 0.7633, 0.0605, 0.2678], ["Si", 0.4495, 0.4139, 0.5488], ["O", 0.4575, 0.7817, 0.5511], ["O", 0.3767, 0.3364, 0.7337], ["O", 0.4859, 0.1981, 0.8968], ["O", 0.4889, 0.6299, 0.4859], ["O", 0.5185, 0.45, 0.3203], ["O", 0.5253, 0.1737, 0.532], ["Si", 0.1292, 0.4355, 0.4789], ["Ga", 0.3432, 0.0534, 0.5154], ["O", 0.7024, 0.6055, 0.459], ["O", 0.9142, 0.8709, 0.4026], ["Ga", 0.9485, 0.1799, 0.7451], ["O", 0.2562, 0.3661, 0.3518], ["Si", 0.8731, 0.3736, 0.353], ["Si", 0.4491, 0.2323, 0.8462], ["O", 0.4123, 0.5337, 0.7896], ["O", 0.0338, 0.4023, 0.3467], ["O", 0.8409, 0.4149, 0.4037], ["O", 0.17, 0.1924, 0.6727], ["O", 0.2046, 0.8294, 0.1948], ["O", 0.9829, 0.4354, 0.4875], ["O", 0.3465, 0.5494, 0.705], ["Si", 0.1832, 0.5115, 0.7252], ["Si", 0.6254, 0.179, 0.5743], ["O", 0.6193, 0.5161, 0.545], ["Si", 0.5049, 0.3081, 0.6316], ["O", 0.022, 0.8209, 0.5934], ["O", 0.1727, 0.4578, 0.4247], ["O", 0.833, 0.7929, 0.5274], ["O", 0.546, 0.0149, 0.5968], ["O", 0.5058, 0.6341, 0.8685], ["O", 0.2689, 0.1208, 0.8336], ["O", 0.8117, 0.1258, 0.7913], ["O", 0.0472, 0.5569, 0.5898], ["Ga", 0.1315, 0.1865, 0.8416], ["O", 0.7054, 0.7051, 0.3486], ["H", 0.2132, 0.5571, 0.193], ["H", 0.8525, 0.1357, 0.2572], ["H", 0.2984, 0.9084, 0.1966], ["H", 0.4857, 0.9766, 0.316], ["H", 0.4021, 0.8939, 0.8992], ["H", 0.2597, 0.8731, 0.9183], ["H", 0.6222, 0.9135, 0.9209], ["H", 0.4342, 0.0951, 0.9033]]}, "definitions": "The barrier for holes is the channel's valence edge less the insulator's, and that for electrons is the insulator's conduction edge less the channel's. By our own rule, the glass's valence edge passes over one filled level for every 20 anions, which in oxides usually puts it 0.2 to 0.7 eV under the highest, and with nitrogen can put it further. Its conduction edge passes over up to as many empty levels that are spread over fewer than ten atoms.", "run_times": ["r²SCAN and HSE06 on the channel in our DFT code, 2 runs (3 to 12 atoms): 22 to 28 s each on 16 vCPUs (AMD EPYC, Intel Xeon).", "melt, quench and vibrations of the glass with PET-MAD, 6 runs (116 atoms): 928 to 2,333 s each on 4 vCPUs (AMD EPYC, Intel Xeon).", "r²SCAN relaxation of the glass in our DFT code, 6 runs (116 atoms): 116 to 770 s each on 16 vCPUs (AMD EPYC, Intel Xeon).", "levels of the glass in our DFT code, once with HSE06 and twice with dielectric-dependent PBE0, 6 runs (116 atoms): 387 to 1,150 s each on 16 vCPUs (AMD EPYC, Intel Xeon).", "melt and quench of the film with PET-MAD, 16 runs (128 atoms): 1,965 to 2,548 s each on 4 vCPUs (AMD EPYC).", "relaxation of the sheet on the film with PET-MAD and D3, 16 runs (164 atoms): 379 to 715 s each on 4 vCPUs (AMD EPYC).", "r²SCAN+rVV10 relaxation of the stack in our DFT code, 16 runs (164 atoms): 47 to 336 s each on 16 vCPUs (AMD EPYC, Intel Xeon)."]}